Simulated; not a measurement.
{"formula": "Ti2TaSn", "space_group": "Cmcm", "property": "Bader charges", "method": {"name": "r²SCAN, with Bader's analysis of the density", "program": "our DFT code", "known_error": "In our tests on over 100 crystals, our DFT code's and VASP's mean charges of an element differed by 0.01 e in the median, and by about 0.3 e at most, in perchlorates, where our DFT code's match a calculation with all the electrons."}, "notes": ["A Bader charge is not an oxidation state: in a salt it's usually smaller, and in an alloy it also counts how the atoms share the space.", "Our own script averages the atoms' charges, and gives any maximum of the density on a bond between two like atoms of a non-metal or metalloid to those atoms.", "Electrons between the atoms, as in an electride, count as an atom's unless the density has a maximum there.", "The values leave out spin–orbit coupling."], "caution": "The crystal's structure or ground state is in some doubt; see the notes after the results.", "values": {"mean_charges_e": {"Ti": 0.97, "Ta": -0.58, "Sn": -1.36}, "mean_basin_volumes_Å3": {"Ti": 11.9, "Ta": 22.1, "Sn": 25.5}}, "structure": {"cell": {"a": 6.264, "b": 9.669, "c": 4.726}, "sites": [["Ti", "8g", 0.2458, 0.1028, 0.25], ["Ta", "4c", 0, 0.3693, 0.25], ["Sn", "4c", 0, 0.8417, 0.25]], "relaxed_in": "r²SCAN", "starting_structure": "a calculated one, made by putting other elements into a structure from the Materials Project or the Crystallography Open Database and relaxing it with the learned potential PET-OMat"}, "ground_state": {"method": "r²SCAN", "program": "our DFT code", "energy_above_hull_meV_per_atom": 0, "magnetic_order": "none"}, "notes_on_the_results": {"notes": ["The remaining notes are on the crystal's structure and ground state.", "Learned potentials relaxed some other structures of this formula and put them higher, and DFT didn't calculate them, so one may still be lower."]}, "run_times": {"this_property": ["Our DFT code, r²SCAN single point with Bader charges (8 atoms, 672 k-points): 38 s on 4 vCPUs (AMD EPYC)."]}}